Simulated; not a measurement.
{"material": "Lu₃Si₅ on GaAs(001)", "family": "semiconductors under one contact", "design": {"semiconductor": "GaAs", "face": "(001)", "contact": "Lu3Si5"}, "name": "Lu₃Si₅ on GaAs(001)", "semiconductor": "GaAs", "semiconductor_face": "(001)", "contact": "Lu3Si5", "contact_structure": "AlB₂ type with ordered vacancies", "contact_space_group": "P-62m", "spin": "none, so any magnetic order is left out", "terminating_element": null, "segregated_element": null, "method": "Periodic cells of alternating semiconductor and contact, each with two interfaces and its own orientation of the contact, which takes the strain. The learned potential PET-MAD chose each cell's endings and arrangement. Our DFT code then relaxed all but the semiconductor's middle in r²SCAN (PAW, 480 eV). A barrier joins r²SCAN's Fermi level to the bulk's HSE06 band edges through the electrostatic potential in that middle, with spin–orbit coupling in the valence edge. It and the interface energy are means of the cell's two interfaces. The interface energy is against the bulk semiconductor and the strained contact, whose strain energy is the learned potential's, at the chemical potentials given, which are in the middle of any range that is left free, and against the pure element for any added atoms. That with no reservoir has each cell at the potentials that favour it least, of those that the two crystals allow. A relaxation has settled once its forces are under 0.12 eV/Å and the next step promises under 0.03 eV, or once they are under 0.35 eV/Å and two steps have gained under 0.03 eV.", "check_against_measurements": {"summary": "The calculated electron barriers were compared with 84 published values, for cleanly laid metals and a few silicides on 16 semiconductors, and their difference between two semiconductors under one contact was 0.42 eV off (root mean square), or 0.38 eV without two partly finished cases. Diamond, SiC, GaN and ZnO were then set aside, as their barriers had been 0.6 to 1.2 eV off in separate checks of changing the contact, and on the other eleven it was 0.30 eV off, against 0.58 eV for predicting none, with barriers that were 0.16 eV too low on average, and nearly 0.4 eV on ZnS, ZnTe and CdTe. The difference between two contacts on one III–V crystal was worse than predicting none, and so was that between two nitrides or other such compounds on Si or Ge. On Ge, counting a later comparison, six of the seven contacts that were calculated under 0.35 eV measure 0.49 to 0.60. The ordered alloys, InAs, GaSb, AlSb, AlP, BP, BAs, BeTe, CdSe, the polar faces of CdS, compound contacts on any of these but Si and Ge, hole barriers, interface energies and the effect of changing the face are unchecked.", "properties": {"electron barrier": {"bar": "missed, with an error in a change of 0.42 eV, against a bar of 0.40 and 1.50 for predicting no change, once two partly finished cases are counted", "least_change_taken_as_resolved": "0.45 eV"}}, "failed": {"a barrier's change between two contacts on one III–V crystal": "an error in a change of 0.22 eV, against a bar of 0.40 and 0.17 for predicting no change", "a barrier's change between two nitrides or other such compounds on Si or Ge": "an error in a change of 0.36 eV, against a bar of 0.40 and 0.26 for predicting no change"}}, "known_limit": "Where our DFT code holds a lanthanide's 4f shell in the core, it uses pslibrary's PAW files with an added f projector. That projector was set by agreement with VASP, so a repeat in VASP isn't wholly independent.", "notes": ["arsenic's chemical potential is against its layers as r²SCAN relaxed them, which lie much further apart than in grey arsenic", "the 4f electrons of Lu are held in the core, as for a trivalent atom", "every interface is clean and at 0 K; the search lets the outer 3 to 4 Å of each crystal mix, which for a reactive metal can take up most or all of the contact, as that may be only 11 Å thick", "the search is short and can miss the lowest arrangement, and the barriers have no image lowering or band bending", "the k-mesh is shifted to leave out the zone's centre, so states at a band's very edge aren't sampled; a negative barrier means that the Fermi level lies in the band, and its size is rough", "VASP supplied the band edges' small steps from the k-mesh to the true extrema, and the spin–orbit shift"], "caution": "Some of these results are doubtful; see the notes after them.", "electron_barrier_eV": 0.54, "hole_barrier_eV": 0.69, "hse06_band_gap_eV": 1.23, "interface_energy_J_per_m2": 0.22, "interface_energy_with_no_reservoir_J_per_m2": 0.89, "values_are": "means over the cells", "cells_without_a_result": 0, "barrier_standard_error_eV": 0.2, "barrier_standard_error_is": "from the difference between a cell's two interfaces", "chemical_potentials_against_the_elements_eV": {"Ga": -0.45, "As": -0.45, "Lu": -0.87, "Si": -0.52}, "cells": [{"contact_face": "(10-10)", "contact_strains_percent": [-1.2, -6.7], "area_angstrom2": 96.5, "formula": "As54Ga48Lu38Si53", "electron_barrier_eV": 0.54, "hole_barrier_eV": 0.69, "interface_energy_J_per_m2": 0.22, "rough_electron_barriers_at_the_semiconductors_upper_and_lower_faces_from_the_field_in_its_middle_eV": [0.33, 0.74], "k_mesh": [4, 2, 1], "largest_force_eV_per_angstrom": 0.059, "relaxation_settled": true, "thickest_mixed_layer_angstrom": 2.2, "contact_atoms": 91, "contact_atoms_over_3.6_angstrom_from_the_semiconductors": 64, "structure_from_the_learned_potential": {"lattice_angstrom": [[8.019, 0.0, 0.0], [0.0, 12.029, 0.0], [0.062, -0.334, 41.511]], "species": ["Si", "Si", "Si", "Si", "Lu", "Lu", "Si", "Si", "Si", "Si", "Lu", "Lu", "Lu", "Lu", "Lu", "Lu", "As", "Si", "As", "Si", "As", "As", "As", "As", "Ga", "Lu", "Ga", "Ga", "Ga", "Ga", "Ga", "As", "As", "As", "As", "As", "As", "Ga", "Ga", "Ga", "Ga", "Ga", "Ga", "As", "As", "As", "As", "As", "As", "Ga", "Ga", "Ga", "Ga", "Ga", "Ga", "As", "As", "As", "As", "As", "As", "Ga", "Ga", "Ga", "Ga", "Ga", "Ga", "As", "As", "As", "As", "As", "As", "Ga", "Ga", "Ga", "Ga", "Ga", "Ga", "As", "As", "As", "As", "As", "As", "Ga", "Ga", "Ga", "Ga", "Ga", "Ga", "As", "As", "As", "As", "As", "As", "Ga", "Ga", "Ga", "Ga", "Ga", "Ga", "As", "As", "As", "As", "As", "As", "Ga", "Ga", "Ga", "Ga", "Ga", "Ga", "As", "As", "As", "As", "As", "As", "Lu", "Si", "Si", "Lu", "Lu", "Lu", "Lu", "Si", "Si", "Si", "Si", "Si", "Si", "Si", "Si", "Si", "Lu", "Lu", "Lu", "Lu", "Lu", "Lu", "Lu", "Lu", "Si", "Si", "Si", "Si", "Si", "Si", "Si", "Si", "Lu", "Lu", "Lu", "Lu", "Si", "Si", "Si", "Si", "Si", "Si", "Si", "Si", "Si", "Si", "Si", "Si", "Lu", "Lu", "Lu", "Lu", "Lu", "Lu", "Lu", "Lu", "Si", "Si", "Si", "Si", "Si", "Si", "Si", "Si", "Lu", "Lu", "Lu", "Lu", "Si", "Si", "Si", "Si"], "cartesian_positions_angstrom": [[3.969, 2.548, -15.42], [3.96, 8.598, -15.273], [7.978, 2.538, -15.307], [7.991, 8.558, -15.117], [1.986, 4.353, -14.848], [5.955, 4.353, -14.838], [3.963, 0.328, -14.775], [7.97, 0.296, -14.725], [3.972, 6.318, -14.738], [7.974, 6.234, -14.714], [1.973, 10.391, -14.565], [5.952, 10.389, -14.524], [1.92, 1.645, -13.155], [6.009, 1.636, -13.144], [1.923, 7.305, -12.952], [6.01, 7.33, -12.907], [3.971, 3.737, -12.834], [7.99, 3.867, -12.796], [7.931, 9.395, -12.602], [3.931, 11.681, -12.515], [3.96, 9.283, -12.339], [3.989, 5.822, -11.362], [8.008, 5.806, -11.341], [-0.005, 1.812, -11.225], [3.979, 1.795, -11.086], [1.824, 10.323, -10.736], [6.013, 5.93, -9.839], [1.991, 5.983, -9.816], [6.023, 1.928, -9.802], [7.051, 10.033, -9.781], [1.97, 1.988, -9.759], [1.983, 8.179, -8.746], [6.025, 8.05, -8.618], [6.018, 11.926, -8.48], [1.955, 11.948, -8.485], [6.021, 3.951, -8.434], [1.982, 4.005, -8.416], [3.96, 8.062, -7.21], [0.036, 8.01, -7.176], [3.975, 11.994, -7.085], [4.005, 4.005, -7.037], [8.004, -0.006, -7.032], [8.009, 4.021, -7.011], [4.012, 1.982, -5.669], [4.007, 6.058, -5.711], [4.003, 9.998, -5.682], [8.018, 2.001, -5.642], [8.027, 6.05, -5.673], [8.023, 9.988, -5.676], [6.015, 10.024, -4.253], [6.015, 2.005, -4.253], [6.015, 6.015, -4.253], [2.005, 10.024, -4.253], [2.005, 2.005, -4.253], [2.005, 6.015, -4.253], [6.015, 0.0, -2.835], [6.015, 4.01, -2.835], [6.015, 8.019, -2.835], [2.005, 12.029, -2.835], [2.005, 4.01, -2.835], [2.005, 8.019, -2.835], [0.0, 8.019, -1.418], [0.0, 0.0, -1.418], [0.0, 4.01, -1.418], [4.01, 8.019, -1.418], [4.01, 0.0, -1.418], [4.01, 4.01, -1.418], [0.0, 10.024, 0.0], [0.0, 2.005, 0.0], [0.0, 6.015, 0.0], [4.01, 10.024, 0.0], [4.01, 2.005, 0.0], [4.01, 6.015, 0.0], [2.005, 6.015, 1.418], [2.005, 10.024, 1.418], [2.005, 2.005, 1.418], [6.015, 6.015, 1.418], [6.015, 10.024, 1.418], [6.015, 2.005, 1.418], [2.005, 8.019, 2.835], [2.005, 12.029, 2.835], [2.005, 4.01, 2.835], [6.015, 8.019, 2.835], [6.015, 12.029, 2.835], [6.015, 4.01, 2.835], [4.01, 4.01, 4.253], [4.01, 8.019, 4.253], [4.01, 0.0, 4.253], [8.019, 4.01, 4.253], [8.019, 8.019, 4.253], [8.019, 0.0, 4.253], [4.028, 6.002, 5.685], [4.002, 10.027, 5.669], [4.024, 2.015, 5.684], [8.0, 6.002, 5.687], [8.029, 10.024, 5.675], [7.998, 2.015, 5.685], [2.004, 6.076, 7.053], [2.001, 1.945, 7.053], [6.011, 10.03, 7.064], [2.01, 10.03, 7.101], [6.01, 2.016, 7.139], [6.012, 6.002, 7.144], [1.989, 4.008, 8.42], [6.01, 8.029, 8.492], [6.013, -0.003, 8.5], [2.027, 8.02, 8.518], [2.004, 12.036, 8.528], [5.994, 4.005, 8.657], [8.012, 8.016, 9.877], [4.029, 0.077, 9.917], [7.998, 0.092, 9.92], [4.04, 7.95, 9.927], [0.171, 4.02, 9.963], [3.787, 4.005, 9.987], [4.011, 10.026, 11.278], [0.005, 10.05, 11.289], [-0.006, 6.089, 11.449], [3.992, 6.055, 11.511], [0.006, 1.984, 11.519], [3.99, 1.944, 11.53], [5.974, 3.99, 11.762], [6.016, 9.956, 12.693], [2.009, 9.96, 12.697], [2.002, 0.958, 13.344], [2.002, 6.959, 13.349], [6.043, 0.824, 13.353], [6.041, 7.083, 13.375], [0.091, 4.371, 13.565], [4.046, 2.258, 14.94], [0.027, 8.277, 14.954], [0.01, 2.217, 15.024], [4.013, 8.208, 15.028], [4.036, 5.906, 15.176], [4.023, 11.985, 15.205], [0.015, 11.93, 15.206], [0.009, 5.997, 15.315], [2.04, 10.104, 15.498], [6.012, 10.093, 15.508], [6.04, 4.089, 15.549], [2.018, 4.087, 15.566], [6.044, 1.056, 17.085], [6.016, 7.079, 17.107], [2.012, 1.058, 17.088], [2.039, 7.077, 17.104], [0.016, 2.997, 17.269], [0.021, 8.993, 17.231], [4.033, 2.969, 17.236], [4.025, 9.008, 17.26], [0.02, 5.281, 17.662], [0.021, 11.275, 17.594], [4.032, 5.256, 17.584], [4.03, 11.294, 17.593], [6.025, 3.878, 19.134], [6.035, 9.901, 19.132], [2.032, 3.876, 19.136], [2.02, 9.902, 19.132], [0.02, 1.495, 19.132], [0.022, 7.539, 19.133], [4.032, 1.498, 19.123], [4.029, 7.519, 19.141], [0.02, 5.266, 20.565], [0.019, 11.283, 20.592], [4.029, 5.275, 20.574], [4.029, 11.279, 20.584], [0.018, 2.978, 21.036], [0.018, 9.004, 21.06], [4.028, 2.982, 21.03], [4.027, 8.998, 21.059], [6.037, 7.084, 21.144], [6.029, 1.06, 21.157], [2.02, 7.083, 21.145], [2.027, 1.06, 21.157], [6.032, 4.06, 22.781], [6.032, 10.061, 22.828], [2.027, 4.06, 22.782], [2.026, 10.062, 22.83], [0.017, 6.005, 22.882], [0.018, 11.989, 22.91], [4.031, 6.019, 22.883], [4.029, 11.988, 22.913], [0.022, 8.273, 23.416], [0.02, 2.257, 23.424], [4.031, 8.28, 23.466], [4.032, 2.249, 23.415], [6.054, 6.882, 24.857], [6.05, 0.794, 24.8], [2.007, 6.871, 24.844], [2.006, 0.797, 24.795], [0.019, 4.554, 24.775], [0.015, 10.495, 24.894], [4.034, 4.597, 24.776], [4.03, 10.515, 24.879]]}, "structure_relaxed_in_r2scan": {"lattice_angstrom": [[8.019, 0.0, 0.0], [0.0, 12.029, 0.0], [0.061, -0.35, 41.573]], "species": ["Si", "Si", "Si", "Si", "Lu", "Lu", "Si", "Si", "Si", "Si", "Lu", "Lu", "Lu", "Lu", "Lu", "Lu", "As", "Si", "As", "Si", "As", "As", "As", "As", "Ga", "Lu", "Ga", "Ga", "Ga", "Ga", "Ga", "As", "As", "As", "As", "As", "As", "Ga", "Ga", "Ga", "Ga", "Ga", "Ga", "As", "As", "As", "As", "As", "As", "Ga", "Ga", "Ga", "Ga", "Ga", "Ga", "As", "As", "As", "As", "As", "As", "Ga", "Ga", "Ga", "Ga", "Ga", "Ga", "As", "As", "As", "As", "As", "As", "Ga", "Ga", "Ga", "Ga", "Ga", "Ga", "As", "As", "As", "As", "As", "As", "Ga", "Ga", "Ga", "Ga", "Ga", "Ga", "As", "As", "As", "As", "As", "As", "Ga", "Ga", "Ga", "Ga", "Ga", "Ga", "As", "As", "As", "As", "As", "As", "Ga", "Ga", "Ga", "Ga", "Ga", "Ga", "As", "As", "As", "As", "As", "As", "Lu", "Si", "Si", "Lu", "Lu", "Lu", "Lu", "Si", "Si", "Si", "Si", "Si", "Si", "Si", "Si", "Si", "Lu", "Lu", "Lu", "Lu", "Lu", "Lu", "Lu", "Lu", "Si", "Si", "Si", "Si", "Si", "Si", "Si", "Si", "Lu", "Lu", "Lu", "Lu", "Si", "Si", "Si", "Si", "Si", "Si", "Si", "Si", "Si", "Si", "Si", "Si", "Lu", "Lu", "Lu", "Lu", "Lu", "Lu", "Lu", "Lu", "Si", "Si", "Si", "Si", "Si", "Si", "Si", "Si", "Lu", "Lu", "Lu", "Lu", "Si", "Si", "Si", "Si"], "cartesian_positions_angstrom": [[3.971, 2.525, -15.394], [3.975, 8.633, -15.46], [7.979, 2.545, -15.367], [8.007, 8.536, -15.102], [2.012, 4.345, -14.886], [5.938, 4.348, -14.875], [3.971, 0.298, -14.813], [7.983, 0.268, -14.736], [3.976, 6.359, -14.764], [7.978, 6.19, -14.677], [2.011, 10.38, -14.54], [5.929, 10.374, -14.506], [1.922, 1.631, -13.19], [6.032, 1.627, -13.161], [1.936, 7.281, -12.907], [6.021, 7.303, -12.863], [3.977, 3.669, -12.926], [7.998, 3.939, -12.841], [7.946, 9.365, -12.678], [3.941, 11.664, -12.543], [3.983, 9.293, -12.204], [4.003, 5.868, -11.306], [8.015, 5.819, -11.309], [0.01, 1.842, -11.239], [3.992, 1.798, -11.129], [1.794, 10.325, -10.742], [6.002, 5.956, -9.806], [2.026, 6.015, -9.788], [6.029, 1.938, -9.836], [7.046, 10.034, -9.767], [1.995, 1.999, -9.79], [1.98, 8.202, -8.705], [6.034, 8.066, -8.569], [6.019, 11.945, -8.481], [1.964, 11.966, -8.489], [6.017, 3.952, -8.434], [1.991, 4.011, -8.42], [3.964, 8.066, -7.203], [0.045, 8.018, -7.148], [3.984, 12.004, -7.102], [4.007, 4.005, -7.033], [8.011, -0.001, -7.046], [8.011, 4.014, -7.025], [4.009, 1.981, -5.66], [4.005, 6.062, -5.7], [4.003, 10.009, -5.677], [8.018, 2.0, -5.64], [8.025, 6.043, -5.668], [8.023, 10.001, -5.662], [6.015, 10.024, -4.253], [6.015, 2.005, -4.253], [6.015, 6.015, -4.253], [2.005, 10.024, -4.253], [2.005, 2.005, -4.253], [2.005, 6.015, -4.253], [6.015, 0.0, -2.835], [6.015, 4.01, -2.835], [6.015, 8.019, -2.835], [2.005, 12.029, -2.835], [2.005, 4.01, -2.835], [2.005, 8.019, -2.835], [0.0, 8.019, -1.418], [0.0, 0.0, -1.418], [0.0, 4.01, -1.418], [4.01, 8.019, -1.418], [4.01, 0.0, -1.418], [4.01, 4.01, -1.418], [0.0, 10.024, 0.0], [0.0, 2.005, 0.0], [0.0, 6.015, 0.0], [4.01, 10.024, 0.0], [4.01, 2.005, 0.0], [4.01, 6.015, 0.0], [2.005, 6.015, 1.418], [2.005, 10.024, 1.418], [2.005, 2.005, 1.418], [6.015, 6.015, 1.418], [6.015, 10.024, 1.418], [6.015, 2.005, 1.418], [2.005, 8.019, 2.835], [2.005, 12.029, 2.835], [2.005, 4.01, 2.835], [6.015, 8.019, 2.835], [6.015, 12.029, 2.835], [6.015, 4.01, 2.835], [4.01, 4.01, 4.253], [4.01, 8.019, 4.253], [4.01, 0.0, 4.253], [8.019, 4.01, 4.253], [8.019, 8.019, 4.253], [8.019, 0.0, 4.253], [4.027, 6.005, 5.674], [4.0, 10.028, 5.672], [4.026, 2.015, 5.674], [7.997, 6.003, 5.676], [8.031, 10.024, 5.676], [7.997, 2.016, 5.677], [2.003, 6.077, 7.042], [2.003, 1.943, 7.042], [6.013, 10.028, 7.065], [2.008, 10.028, 7.112], [6.008, 2.022, 7.133], [6.01, 5.996, 7.133], [1.994, 4.009, 8.401], [6.003, 8.022, 8.476], [6.019, 0.002, 8.485], [2.022, 8.009, 8.518], [2.004, 12.045, 8.526], [5.984, 4.008, 8.642], [7.997, 7.996, 9.877], [4.038, 0.084, 9.913], [7.995, 0.094, 9.924], [4.041, 7.921, 9.935], [0.172, 4.018, 9.943], [3.78, 4.003, 9.99], [4.014, 10.021, 11.242], [0.003, 10.042, 11.259], [0.017, 6.079, 11.46], [3.994, 6.036, 11.53], [0.034, 1.981, 11.536], [3.987, 1.946, 11.523], [6.005, 3.975, 11.765], [6.013, 9.937, 12.678], [2.014, 9.954, 12.676], [2.021, 0.907, 13.341], [2.0, 6.965, 13.357], [6.041, 0.793, 13.327], [6.054, 7.065, 13.377], [0.11, 4.301, 13.59], [4.053, 2.252, 14.983], [0.029, 8.245, 14.984], [0.01, 2.218, 15.064], [4.018, 8.189, 15.062], [4.038, 5.899, 15.2], [4.032, 11.989, 15.215], [0.02, 11.944, 15.2], [0.014, 5.97, 15.341], [2.04, 10.11, 15.51], [6.023, 10.101, 15.52], [6.042, 4.104, 15.621], [2.031, 4.095, 15.622], [6.044, 1.068, 17.041], [6.029, 7.095, 17.078], [2.019, 1.073, 17.037], [2.03, 7.091, 17.071], [0.022, 3.009, 17.304], [0.025, 9.008, 17.237], [4.038, 2.98, 17.27], [4.028, 9.024, 17.264], [0.021, 5.274, 17.732], [0.024, 11.282, 17.618], [4.036, 5.259, 17.631], [4.031, 11.296, 17.635], [6.019, 3.834, 19.167], [6.04, 9.869, 19.14], [2.046, 3.832, 19.163], [2.022, 9.869, 19.141], [0.022, 1.517, 19.136], [0.025, 7.582, 19.144], [4.034, 1.521, 19.136], [4.031, 7.568, 19.14], [0.022, 5.268, 20.525], [0.023, 11.295, 20.581], [4.032, 5.27, 20.587], [4.031, 11.263, 20.598], [0.024, 2.984, 21.067], [0.022, 9.026, 21.08], [4.034, 2.98, 21.082], [4.031, 8.984, 21.08], [6.05, 7.103, 21.179], [6.037, 1.078, 21.199], [2.015, 7.102, 21.178], [2.027, 1.078, 21.195], [6.032, 4.086, 22.764], [6.022, 10.085, 22.794], [2.036, 4.085, 22.769], [2.04, 10.085, 22.79], [0.024, 6.0, 22.876], [0.022, 11.996, 22.919], [4.035, 6.054, 22.892], [4.033, 12.015, 22.915], [0.023, 8.269, 23.38], [0.021, 2.274, 23.459], [4.032, 8.312, 23.53], [4.033, 2.27, 23.451], [6.084, 6.847, 24.852], [6.053, 0.749, 24.819], [1.992, 6.837, 24.843], [2.007, 0.751, 24.81], [0.023, 4.573, 24.802], [0.015, 10.508, 24.912], [4.039, 4.631, 24.791], [4.03, 10.545, 24.856]]}}], "notes_on_the_results": {"notes": ["in cell 1 the two interfaces together are rich in the semiconductor's anions, as the search could choose among a face's endings and add atoms; a real contact with fewer to draw on could have another barrier", "in its cell the two crystals have mixed, so the interface isn't abrupt: the barrier there is that of the mixed layer found, and not of the contact's own crystal and face, and the interface energy includes the heat of that reaction, as far as this thin cell and short search let it go", "the search could add or remove atoms at the chemical potentials given, as if from a reservoir, and the interface energy includes what that gained; had the two crystals been their only source, with pure elements left over, the same cells would give 0.89 J/m², or less if those elements reacted in turn", "the calculated gap is 0.2 to 0.4 eV narrower than the measured one"]}, "run_times": ["structure search with the learned potential PET-MAD (193 atoms): 1,033 s on 16 vCPUs (Intel Xeon).", "r²SCAN relaxation in our DFT code (193 atoms): 2,706 s on 16 vCPUs (AMD EPYC).", "r²SCAN single point in our DFT code (193 atoms): 777 s on 60 vCPUs (Intel Xeon)."]}